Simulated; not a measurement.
{"formula": "Zn4MnTe4Se", "space_group": "I-4", "property": "Raman spectrum", "method": {"name": "harmonic modes at Γ, from force constants by displacements in r²SCAN+rVV10, and Born charges and Raman tensors by perturbation theory in PBEsol, with Placzek's formula for a powder's areas at 532 nm and 300 K, off resonance", "program": "The DFT code, with our own scripts for the modes, their symmetries and their areas", "known_error": "In our tests on 11 magnets with a gap, ten of them with a U, half of 62 measured Raman lines were met within 1.2%, and nine in ten within 3.8%."}, "notes": ["Strongest means of largest area. Widths aren't calculated, and a narrow line may stand taller.", "At third order the DFT code takes a magnet only in a GGA without a U, whose gap is usually far too narrow, and the response may then be several times too large. So the lines' areas, the permittivity and any longitudinal frequency are unsettled, and nothing that rests on them counts as a value.", "Only a few kinds of bond are examined in naming a mode's motion, so it may also stretch others.", "Scattering by magnons is left out.", "The values leave out spin–orbit coupling.", "The remaining notes are on the crystal's structure and ground state.", "Without a U, the gap in r²SCAN+rVV10 of a compound with moments on an open d shell can be several times too narrow.", "With spin–orbit coupling a gap in r²SCAN+rVV10 is usually too narrow, so it needn't be nearer the real one than the gap without.", "r²SCAN+rVV10 can choose the wrong magnetic order, or give one to a crystal that really has none."], "caution": "Some of these results are doubtful; see the notes after them.", "structure": {"cell": {"a": 9.534, "c": 6.04}, "sites": [["Zn", "8g", 0.0953, 0.3108, 0.4849], ["Mn", "2a", 0, 0, 0], ["Te", "8g", 0.1028, 0.7927, 0.7426], ["Se", "2c", 0, 0.5, 0.25]], "relaxed_in": "r²SCAN+rVV10", "starting_structure": "a calculated one, made by putting other elements into a structure from the Materials Project or the Crystallography Open Database and relaxing it with the learned potential PET-OMat"}, "values": {"lines_allowed_by_symmetry": 20, "strongest_line_cm-1": null, "strongest_line_percent_of_area": null, "strongest_line_efficiency_1e-9_per_cm_per_sr": null, "total_efficiency_1e-9_per_cm_per_sr": null, "lines": [{"frequency_cm-1": 62, "symmetry": "B", "area_percent_of_strongest": null, "kinetic_energy_and_motion": "Te 56%, Zn 35%"}, {"frequency_cm-1": 62, "symmetry": "A", "area_percent_of_strongest": null, "kinetic_energy_and_motion": "Zn 50%, Te 50%"}, {"frequency_cm-1": 65, "symmetry": "E", "area_percent_of_strongest": null, "kinetic_energy_and_motion": "Te 53%, Zn 24%, Mn 19%"}, {"frequency_cm-1": 75, "symmetry": "B", "area_percent_of_strongest": null, "kinetic_energy_and_motion": "Zn 37%, Te 35%"}, {"frequency_cm-1": 75, "symmetry": "A", "area_percent_of_strongest": null, "kinetic_energy_and_motion": "Te 53%, Zn 47%"}, {"frequency_cm-1": 75, "symmetry": "E", "area_percent_of_strongest": null, "kinetic_energy_and_motion": "Zn 49%, Te 38%"}, {"frequency_cm-1": 121, "symmetry": "A", "area_percent_of_strongest": null, "kinetic_energy_and_motion": "Te 92%"}, {"frequency_cm-1": 136, "symmetry": "B", "area_percent_of_strongest": null, "kinetic_energy_and_motion": "Te 61%, Se 20%, Zn 18%"}, {"frequency_cm-1": 136, "symmetry": "E", "area_percent_of_strongest": null, "kinetic_energy_and_motion": "Te 54%, Zn 25%, Se 20%"}, {"frequency_cm-1": 170, "symmetry": "E", "area_percent_of_strongest": null, "kinetic_energy_and_motion": "Zn 72%, Te 26%; stretches Zn–Te"}, {"frequency_cm-1": 171, "symmetry": "B", "area_percent_of_strongest": null, "kinetic_energy_and_motion": "Zn 79%, Te 18%; stretches Zn–Te"}, {"frequency_cm-1": 172, "symmetry": "A", "area_percent_of_strongest": null, "kinetic_energy_and_motion": "Zn 65%, Te 35%; stretches Zn–Te"}, {"frequency_cm-1": 174, "symmetry": "B", "area_percent_of_strongest": null, "kinetic_energy_and_motion": "Zn 60%, Te 39%; stretches Zn–Te"}, {"frequency_cm-1": 177, "symmetry": "E", "area_percent_of_strongest": null, "kinetic_energy_and_motion": "Zn 59%, Te 40%; stretches Zn–Te"}, {"frequency_cm-1": 177, "symmetry": "A", "area_percent_of_strongest": null, "kinetic_energy_and_motion": "Zn 61%, Te 39%; stretches Zn–Te"}, {"frequency_cm-1": 185, "symmetry": "A", "area_percent_of_strongest": null, "kinetic_energy_and_motion": "Zn 69%, Te 31%; stretches Zn–Te"}, {"frequency_cm-1": 199, "symmetry": "B", "area_percent_of_strongest": null, "kinetic_energy_and_motion": "Mn 53%, Te 19%"}, {"frequency_cm-1": 200, "symmetry": "E", "area_percent_of_strongest": null, "kinetic_energy_and_motion": "Mn 41%, Se 22%, Zn 20%"}, {"frequency_cm-1": 205, "symmetry": "E", "area_percent_of_strongest": null, "kinetic_energy_and_motion": "Se 32%, Mn 29%, Zn 22%; stretches Zn–Se"}, {"frequency_cm-1": 207, "symmetry": "B", "area_percent_of_strongest": null, "kinetic_energy_and_motion": "Se 40%, Zn 28%, Mn 17%; stretches Zn–Se"}], "optical_modes_by_where_symmetry_allows_them": {"Raman": "6A", "Raman and infrared": "7B + 7E"}, "mean_electronic_permittivity_in_PBEsol": null}, "ground_state": {"method": "r²SCAN+rVV10", "program": "dft", "energy_above_hull_meV_per_atom": 38, "magnetic_order": "antiferromagnetic"}, "notes_on_the_results": {"notes": ["By the unsettled areas, the line of largest area, at 121 cm⁻¹ and of symmetry A, has an efficiency of 1154 × 10⁻⁹ per cm and steradian, and 37% of the area of all the transverse lines. Together, they have 3106 × 10⁻⁹ per cm and steradian.", "In the vibration at 121 cm⁻¹, with the largest move of an atom taken as 0.1 Å, the first-order changes of length include +0.04 Å for Zn–Se (2.47 Å long), +0.01 to +0.03 Å for Zn–Te (2.63 to 2.64 Å long) and −0.10 Å for Mn–Te (2.70 Å long).", "With a least direct gap of only 1.29 eV in PBEsol, the Raman strengths are rough, and in our test a gap of 1.2 eV gave ZnO the wrong strongest line. They grow fast as a gap narrows, so any error in the gap shows in them, and a laser of 2.33 eV that is near the real gap, or above it, gives other strengths, by resonance.", "Polar modes are given at their transverse frequencies, with only the Raman area that is scattered within about 15 cm⁻¹ of those. Their longitudinal and oblique waves scatter at other frequencies, up to 218 cm⁻¹, and are left out of the lines, the total and the shares.", "A separate calculation of its harmonic spectrum, by frozen waves, found no imaginary mode at its own wavevectors.", "The remaining notes are on the crystal's structure and ground state.", "The ground state's band edges weren't searched for again with spin–orbit coupling, so its gap with that may be too wide."]}, "run_times": {"this_property": ["r²SCAN+rVV10 finite-difference Γ-point phonons with their ground state (20 atoms, 24 k-points, spin-polarised): 6.9 min on 16 vCPUs (Intel Xeon).", "PBEsol single point, 2 runs (20 atoms, spin-polarised): 25 s (24 k-points) and 29 s (16 k-points) on 4 vCPUs (Intel Xeon).", "PBEsol single point (20 atoms, 72 k-points, spin-polarised): 18 s on 16 vCPUs (Intel Xeon).", "PBEsol DFPT Raman tensors and χ⁽²⁾ with their ground state (20 atoms, 36 k-points, 640-point k-mesh for the field's response in a reduced basis, spin-polarised): 2.6 h on 32 vCPUs (Intel Xeon).", "PBEsol DFPT permittivity and Born charges with their ground state (20 atoms, 24 k-points, 45-point k-mesh for the density and further k-points of its own for the field's response, spin-polarised): 4.1 min on 16 vCPUs (Intel Xeon).", "PBEsol single point with band energies, 2 runs (20 atoms, 72 k-points, spin-polarised): 22 s (bands at 39 k-points) and 23 s (bands at 6 k-points) on 16 vCPUs.", "Together these used 86 vCPU-hours."]}}